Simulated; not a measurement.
{"formula": "Cs2RuBr2F4", "space_group": "Fmmm", "property": "refractive index and optical absorption", "method": {"name": "r²SCAN+rVV10 by independent particles, moved to HSE06's gap, without excitons, local fields, phonons or spin–orbit coupling", "program": "dft", "known_error": "We have no test on magnets, and in our tests on 54 other crystals with direct gaps over 1.2 eV, it missed the refractive index measured below the gap by 3% on average."}, "notes": ["The onsets share the error of HSE06's gap. In our one test on a magnet of a 4d or 5d metal HSE06's gap was about 2 eV wider than the measured one, and in 44 magnetic insulators of 3d metals it missed by 0.7 eV on average.", "The remaining notes are on the crystal's structure and ground state.", "Without a U, the gap in r²SCAN+rVV10 of a compound with moments on an open d shell can be several times too narrow.", "r²SCAN+rVV10 can choose the wrong magnetic order, or give one to a crystal that really has none."], "caution": "Some of these results are doubtful; see the notes after them.", "values": {"refractive_index_at_long_wavelengths": 1.81, "electronic_permittivity": 3.26, "refractive_index_at_589_nm": 1.86, "refractive_index_at_589_nm_by_polarisation": {"along a": 2.12, "along b": 1.74, "along c": 1.7}, "birefringence_at_long_wavelengths": 0.341, "birefringence_at_589_nm": 0.424, "abbe_number": null, "onset_of_direct_absorption_at_1_per_μm_eV": 3.34, "onset_above_band_gap_eV": 1.28, "onset_of_direct_absorption_at_10_per_μm_eV": 3.42, "direct_absorption_at_589_nm_per_μm": 0, "efficiency_of_an_ideal_solar_cell_0.5_μm_thick_by_direct_absorption_percent": 1.5}, "structure": {"cell": {"a": 8.392, "b": 9.699, "c": 10.412}, "sites": [["Cs", "8f", 0.25, 0.25, 0.25], ["Ru", "4a", 0, 0, 0], ["Br", "8g", 0.2962, 0, 0], ["F", "8h", 0, 0.1954, 0], ["F", "8i", 0, 0, 0.1886]], "relaxed_in": "r²SCAN+rVV10", "starting_structure": "a calculated one from the Alexandria database"}, "ground_state": {"method": "r²SCAN+rVV10", "program": "dft", "energy_above_hull_meV_per_atom": 30, "magnetic_order": "antiferromagnetic"}, "notes_on_the_results": {"notes": ["Every transition is moved up by 1.54 eV, which makes the least direct gap 2.14 eV, as in HSE06. The band gap in HSE06 is 2.07 eV, and without phonons nothing is absorbed between the two.", "The transition across r²SCAN+rVV10's least direct gap is forbidden or nearly so: its Kane energy 2|p|²/m is under 0.01 eV. The first transition at that point whose mean Kane energy is 1 eV or more lies 2.40 eV higher.", "Direct absorption that is under 1 per μm, but can still matter in a thick piece, begins at the least direct gap of 2.14 eV.", "Some polarisation reaches 1 per μm at 3.32 eV, and at 3.41 eV all of them do, a spread of 0.09 eV. By axis, it is first reached at 3.39 eV along a, 3.32 eV along b and 3.41 eV along c.", "Up to 9 eV, the mean ε₂, smoothed by 0.1 eV, has 6 peaks, of which the lowest in energy and the most prominent are 0.52 at 3.4 eV, 3.6 at 4.7 eV, 3.6 at 5.3 eV and 2.1 at 6.3 eV.", "The mean index rises by 0.0506 from 656 to 486 nm, for an Abbe number of 17.1, which doesn't count, since the crystal absorbs at or near those wavelengths.", "Sunlight (AM1.5G) offers 13.2 mA/cm² above the band gap of 2.07 eV, of which a film 500 nm thick on a mirror, with no reflection at its front, absorbs 0.9 by direct transitions. With only the radiative loss of a perfect absorber with that gap, a film's efficiency would be 1.5%. That is as uncertain as the absorption near the edge.", "The shift exceeds the gap that it corrects, so the strength of the absorption near the edge is uncertain. Where that absorption is strong, the index is uncertain too, even at long wavelengths. In a magnet one shift for all transitions is crude, and those within an ion's own shell, which colour many such crystals, are missing.", "The remaining notes are on the crystal's structure and ground state.", "The crystal's relaxation began in space group I4/mmm with 9 atoms in the primitive cell, and didn't keep that symmetry.", "The ground state leaves out spin–orbit coupling, which is strong on Ru, and can change or remove the moments, and with them the order and any gap."]}, "run_times": {"this_property": ["HSE06 single point with band energies (18 atoms, 3×3×3 k-mesh, bands at 6 k-points, spin-polarised): 56 s on 16 vCPUs (Intel Xeon).", "r²SCAN+rVV10 single point with independent-particle optics (18 atoms, 108 k-points, 165 bands, k·p interpolation between the k-points, spin-polarised): 83 s on 16 vCPUs (Intel Xeon).", "r²SCAN+rVV10 single point with independent-particle optics (18 atoms, 108 k-points, 1 k-point for the optics, 37 empty bands, spin-polarised): 31 s on 16 vCPUs (Intel Xeon).", "Together these used 45 vCPU-minutes."]}}